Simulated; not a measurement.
{"formula": "Cs2TlYF6", "space_group": "Fm-3m", "property": "orbital make-up of the electronic states", "method": {"name": "r²SCAN, with Löwdin's projections of the states", "program": "our DFT code", "known_error": "In our tests on 61 crystals, our DFT code and VASP agreed within 0.05 eV on a centre and 1 point on a share nine times in ten, but another choice of orbitals often changes a share by 10 to 60% of itself, and typically moves a centre by 0.1 eV, or by 0.3 for an early metal's d and 0.7 for a metal's p."}, "notes": ["Our DFT code projects the states on free atoms' orbitals, made orthogonal by Löwdin's method, and our own script averages over energy, so counts and shares are approximate.", "A shell's centre is the mean energy of the middle 80% of its filled states, over all its element's atoms, and its marks are the means around their 10% and 90% points. Its count includes its share of the bonds, so a formally empty shell has one too.", "What a shell has below the lowest energy that is counted, as in the 2s bands of N, O and F, is left out, so its count can be short.", "Energies are from the valence-band top, and states are counted down to −12 eV, or −17 for Cs 5p and Tl 6s. A shell may have gaps between its marks, so its centre is a mean and needn't be a level. Weight in a distant band can pull a mark far out, and the centre too.", "The shares of the highest filled and the lowest empty state are means over any states that are degenerate with them. Those within 0.3 eV can differ, since a flatter band nearby can outweigh that state.", "The empty d shell of Cs isn't projected on, so the other atoms' shares take in part of that weight.", "The d shell of Y is wide enough to take in part of the neighbours' states, so its weight in the filled states can be too high.", "These states are calculated without spin–orbit coupling, which would split Cs 5p and Tl 6p.", "The remaining notes are on the crystal's structure and ground state.", "The gap of a halide in r²SCAN is typically 25 to 35% too narrow, by our tests.", "With spin–orbit coupling a gap in r²SCAN is usually too narrow, so it needn't be nearer the real one than the gap without."], "caution": "Some of these results are doubtful; see the notes after them.", "values": {"filled_shells": {"Cs 5p": {"electrons_per_atom": 5.9, "centre_eV": -6.88, "lower_mark_eV": -7.0, "upper_mark_eV": -6.6}, "Tl 6s": {"electrons_per_atom": 1.8, "centre_eV": -1.95, "lower_mark_eV": -4.7, "upper_mark_eV": -0.1}, "Tl 6p": {"electrons_per_atom": 0.5, "centre_eV": -3.69, "lower_mark_eV": -6.9, "upper_mark_eV": -2.6}, "Y 4d": {"electrons_per_atom": 1.1, "centre_eV": -3.34, "lower_mark_eV": -4.9, "upper_mark_eV": -2.6}, "F 2p": {"electrons_per_atom": 5.7, "centre_eV": -2.77, "lower_mark_eV": -3.7, "upper_mark_eV": -2.3}}, "shares_within_0.3_eV_of_the_valence_band_top_percent": {"Tl 6s": 52, "F 2p": 40, "Y 4d": 2, "the rest": 6}, "shares_within_0.3_eV_of_the_conduction_band_bottom_percent": {"Tl 6p": 50, "F 2p": 4, "Y 4d": 3, "Tl 6s": 1, "the rest": 42}, "shares_of_the_highest_filled_state_percent": {"Tl 6s": 50, "F 2p": 44, "the rest": 5}, "shares_of_the_lowest_empty_state_percent": {"Tl 6p": 49, "Y 4d": 4, "F 2p": 3, "Tl 6s": 2, "the rest": 42}}, "structure": {"cell": {"a": 9.645}, "sites": [["Cs", "8c", 0.25, 0.25, 0.25], ["Tl", "4a", 0, 0, 0], ["Y", "4b", 0.5, 0.5, 0.5], ["F", "24e", 0.2756, 0, 0]], "relaxed_in": "r²SCAN", "starting_structure": "a calculated one from the Materials Project"}, "ground_state": {"method": "r²SCAN", "program": "our DFT code", "energy_above_hull_meV_per_atom": 18, "magnetic_order": "none"}, "notes_on_the_results": {"notes": ["The highest energy at which Cs 5p holds most of the states is −6.71 eV, and the next band begins 1.85 eV above that.", "The rest of the states lies in shells that aren't named, such as most elements' outer s, or in no orbital, as between the atoms. At the conduction-band bottom it is so large that the named shells are a poor description. Most metals' empty p shells aren't projected on, so their neighbours' counts and shares take in part of that weight."]}, "run_times": {"this_property": ["Our DFT code, r²SCAN single point with density of states (10 atoms, 5×5×5 k-mesh, 10×10×10 k-mesh for the density of states): 6 s on 16 vCPUs (Intel Xeon)."]}}